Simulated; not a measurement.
{"formula": "Zr2CoGa2", "space_group": "C2/m", "property": "magnetic ground state among collinear orders", "method": {"name": "r²SCAN", "program": "dft", "known_error": "On metals of V to Ni other than oxides and halides in our tests, it told rightly whether a magnet has a net moment or is an antiferromagnet in 82 of 96, made strong magnets' net moments 14% too large on average, and gave moments to 13 of 22 that have no magnetic order. Its competing phases and elements may have used any of our builds. Put on one zero, their energies agreed within 0.13 meV per atom in nine of ten, but about one magnetic run in fifty ended in another state."}, "notes": ["The moments are spins alone, and a site's is that within a sphere whose radius is about 0.4 of its atom's shortest bond.", "A label such as Zr1 counts that element's sites, in the structure's order.", "r²SCAN puts the magnetic metals Cr, Fe and Co too low in energy beside many of their compounds, so one that has been made can seem unstable, most of all where that element is among its competing phases.", "Plain r²SCAN's moments in the antiferromagnetic metals that we tested were about right where the measured ones are large, but 1 to 2 μB too high where those are about 2 μB or less. Plain r²SCAN also gives moments, small or large, to many metals that have no magnetic order."], "caution": "Some of these results are doubtful; see the notes after them.", "values": {"magnetic_order": "antiferromagnetic", "kind_of_order_is_decided_in_this_method": true, "net_moment_μB_per_formula_unit": 0.0, "site_moments_μB": {"Zr1": [0.04, -0.04], "Co": [1.03, -1.03]}, "list_of_orders": [{"order": "the ground state's order (spins opposed in half of the Co–Co pairs at 3.75 Å, none at 5.10 Å and all at 5.93 Å)", "energy_meV_per_magnetic_atom": -17.1}, {"order": "spins opposed in half of the Co–Co pairs at 3.75 Å, none at 5.10 Å and none at 5.93 Å (0.8 μB on Co)", "energy_meV_per_magnetic_atom": -11.7}, {"order": "spins opposed in half of the Co–Co pairs at 3.75 Å, all at 5.10 Å and all at 5.93 Å (0.8 μB on Co)", "energy_meV_per_magnetic_atom": -10.3}, {"order": "spins opposed in half of the Co–Co pairs at 3.75 Å, all at 5.10 Å and none at 5.93 Å (0.8 μB on Co)", "energy_meV_per_magnetic_atom": -8.2}, {"order": "spins opposed in all of the Co–Co pairs at 3.75 Å, none at 5.10 Å and none at 5.93 Å (0.5 μB on Co)", "energy_meV_per_magnetic_atom": -0.9}, {"order": "no moments", "energy_meV_per_magnetic_atom": 0}]}, "structure": {"cell": {"a": 9.976, "b": 3.932, "c": 9.795, "beta": 115.97}, "sites": [["Zr", "4i", 0.0021, 0, 0.1746], ["Zr", "4i", 0.1877, 0, 0.622], ["Co", "4i", 0.2824, 0, 0.1736], ["Ga", "4i", 0.3488, 0, 0.9477], ["Ga", "4i", 0.468, 0, 0.6111]], "relaxed_in": "r²SCAN", "starting_structure": "a calculated one from the Alexandria database"}, "ground_state": {"method": "r²SCAN", "program": "dft", "energy_above_hull_meV_per_atom": 60}, "notes_on_the_results": {"notes": ["By their coarse meshes of k-points, the list's energies can be several meV off.", "Spins are opposed in half of the Co–Co pairs at 3.73 Å and in all at 3.93 Å. The spins form (110) layers 1.6 to 2.0 Å apart, two up and two down. Only some starts reach its moments, and DFT often gives such a metal moments that the real one lacks, so this one's may not be real.", "This is the lowest state found from 15 collinear starts. The list's distances and energies, per Co, are from rougher runs with fewer k-points, on the structure relaxed from parallel spins. With the two compared states relaxed and with the full k-points, this state lies 22 meV per Co below the state without moments. The list leaves out further states, from −0.4 up."]}}